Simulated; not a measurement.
{"formula": "Li3SrMnN3", "space_group": "R-3", "property": "surface energy and band edges", "of": {"face": "(1 0 -1 1)", "termination": "Li, with N at 0.47 Å beneath it as cut"}, "method": {"name": "r²SCAN on a slab, with HSE06 for the band edges that are marked so", "program": "dft", "known_error": "Magnets with a gap are untested, and on ten faces of other crystals ionisation energies were on average 0.8 eV too low in r²SCAN and 0.4 eV off in HSE06, and up to 1.7 and 1.1 too low."}, "notes": ["The slab was started in the crystal's magnetic order, and no other was tried at the face.", "The band edges are the crystal's own, and leave out the face's states in the gap.", "The moments are sizes, for each element's outermost atoms, however deep those lie. Each is within a sphere whose radius is about 0.4 of its atom's shortest bond, so a change in that bond at the face changes the value by that alone.", "The cut breaks 15.7 Li–N (2.06 to 2.22 Å) and 10.5 Sr–N (2.62 to 2.76 Å) bonds per nm², for the two new faces together.", "The slab's atoms weren't shaken in DFT, so any distortion that orders the orbitals at the face may have been missed. In our tests with a U on six faces whose ions have a choice of orbitals, shaking lowered two surface energies, by 12 and 23%.", "The slab is bare and stoichiometric. A learned potential (PET-OMat) chose its cut and starting positions, from which r²SCAN relaxed it, with its middle held. A reconstruction may have been missed.", "The remaining notes are on the crystal's structure and ground state.", "r²SCAN can choose the wrong magnetic order, or give one to a crystal that really has none."], "caution": "Some of these results are doubtful; see the notes after them.", "values": {"surface_energy_J_per_m2": 1.11, "ionisation_energy_eV": 2.03, "electron_affinity_eV": 0.64, "ionisation_energy_hse06_eV": 2.74, "electron_affinity_hse06_eV": 0.07, "gap_at_face_eV": 0.44, "filled_surface_states_above_valence_top_eV": 0.24, "empty_surface_states_below_conduction_bottom_eV": 0.71, "tensile_surface_stress_averaged_over_directions_N_per_m": 1.1, "outer_atoms_move_out_from_slab_middle_A": {"Li": -0.09}, "moment_within_spheres_of_topmost_atoms_μB": {"Mn": 1.69}, "their_moment_within_spheres_in_the_crystal_μB": {"Mn": 1.7}}, "structure": {"cell": {"a": 5.822, "c": 18.981}, "sites": [["Li", "18f", 0.0256, 0.3933, 0.3691], ["Sr", "6c", 0, 0, 0.1625], ["Mn", "6c", 0, 0, 0.4335], ["N", "18f", 0.0052, 0.2945, 0.5903]], "relaxed_in": "r²SCAN", "starting_structure": "a measured one from the Crystallography Open Database", "slab": {"atoms": 80, "thickness_A": 24.4, "surface_cell": {"a": 5.82, "b": 7.16, "gamma": 114.0}}}, "ground_state": {"method": "r²SCAN", "program": "dft", "energy_above_hull_meV_per_atom": 0, "magnetic_order": "antiferromagnetic"}, "notes_on_the_results": {"notes": ["Those differ slightly, which adds to the error of any difference between the runs, and can by itself fail a check.", "The lowest of the face's empty states lies only 1.35 eV under the vacuum level, and so may reach well outside the face.", "The remaining notes are on the crystal's structure and ground state.", "Without a U, the gap in r²SCAN of a compound with moments on an open d shell can be several times too narrow."]}, "run_times": {"this_property": ["The learned potential PET-OMat, first guess at the structure, which DFT may not use (16 atoms): 10 s on 4 vCPUs (AMD EPYC).", "The learned potential PET-OMat, screening and relaxations of candidate slabs, 4 runs: from 89 s (at most 96 atoms, 1 face) to 6.2 min (at most 96 atoms, 12 faces) on 16 vCPUs (Intel Xeon), summing to 13 min.", "r²SCAN relaxation in a fixed cell, 8 runs (spin-polarised, cell with vacuum): from 21 s (32 atoms, 9 k-points, 5 steps) to 2.8 min (80 atoms, 12 k-points, 5 steps) on 16 vCPUs (AMD EPYC), summing to 9.1 min.", "r²SCAN single point, 12 runs (spin-polarised): from 12 s (32 atoms, 16 k-points, cell with vacuum) to 2.8 min (80 atoms, 20 k-points, cell with vacuum) on 16 vCPUs (AMD EPYC), summing to 13 min.", "r²SCAN single point (32 atoms, 9 k-points, spin-polarised, cell with vacuum): 31 s on 4 vCPUs (AMD EPYC).", "r²SCAN single point, 3 runs (16 atoms, spin-polarised): from 17 s (4×4×4 k-mesh) to 2.0 min (200 k-points) on 4 vCPUs (Intel Xeon), summing to 3.2 min.", "r²SCAN single point with band energies, 3 runs (spin-polarised, cell with vacuum): from 45 s (48 atoms, 16 k-points, bands at 14 k-points) to 4.2 min (80 atoms, 20 k-points, bands at 22 k-points) on 16 vCPUs (AMD EPYC), summing to 8.2 min.", "r²SCAN single point with band energies (16 atoms, 50 k-points, bands at 1 k-point, spin-polarised): 11 s on 4 vCPUs (AMD EPYC).", "HSE06 single point with band energies (16 atoms, 50 k-points, bands at 2 k-points, spin-polarised): 41 s on 16 vCPUs (AMD EPYC).", "HSE06 single point, 4 runs (spin-polarised, cell with vacuum): from 67 s (32 atoms, 9 k-points) to 7.0 min (32 atoms, 16 k-points) on 16 vCPUs (AMD EPYC), summing to 13 min.", "r²SCAN relaxation in a fixed cell (32 atoms, 9 k-points, spin-polarised, cell with vacuum, 5 steps): 2.1 min on 16 vCPUs (AMD EPYC).", "Together these used 16 vCPU-hours.", "These runs were for 4 cuts of its faces together."]}}